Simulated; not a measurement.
{"formula": "ZnGeO3", "space_group": "R-3", "property": "Seebeck coefficient against doping and temperature", "of": {"carriers": "holes"}, "method": {"name": "Boltzmann equation at a constant relaxation time, on r²SCAN's bands with spin–orbit coupling", "program": "The DFT code and BoltzTraP2 26.3.1", "known_error": "In our only tests with gaps over 1 eV in r²SCAN, on three oxides and TiCoSb, whose gaps reach 2.2 eV, it fell short of all 14 measured coefficients, typically by a third."}, "notes": ["BoltzTraP2 interpolated the bands from 395 k-points that symmetry leaves distinct, and misses further points near the edges by about 2 meV.", "Each mass is that of one parabolic band with as many holes and the same conductivity or Seebeck coefficient.", "The values without an axis are for grains of all orientations side by side.", "While one sign of carrier conducts, the coefficient depends on how the relaxation time changes with energy, and not on its length. The second set of values has scattering in proportion to the density of states, which in doped crystals missed measurements by more, nearly always falling short, and sometimes had the wrong sign.", "Doping only moves the Fermi level in the static crystal's bands, which is crude at 10²¹ per cm³. Phonon drag and polarons are left out, and whether the crystal can be so doped or so heated isn't calculated.", "The remaining notes are on the crystal's structure and ground state.", "The gap in r²SCAN is typically 20 to 30% too narrow, by our tests."], "caution": "Some of these results are doubtful; see the notes after them.", "values": {"net_doping_per_cm3": [1e+18, 1e+19, 1e+20, 1e+21], "seebeck_coefficient_microvolt_per_K": {"300 K": [797, 599, 402, 213], "600 K": [877, 679, 481, 284], "900 K": [913, 714, 516, 318]}, "seebeck_coefficient_with_scattering_by_density_of_states_microvolt_per_K": {"300 K": [726, 528, 331, 152], "600 K": [840, 642, 444, 253], "900 K": [894, 696, 498, 302]}, "seebeck_coefficient_by_axis_microvolt_per_K": {"a": {"300 K": [794, 596, 398, 212], "600 K": [880, 682, 484, 288], "900 K": [916, 718, 519, 321]}, "c": {"300 K": [800, 602, 404, 214], "600 K": [875, 677, 478, 282], "900 K": [910, 712, 514, 316]}}, "conductivity_over_relaxation_time_1e18_per_ohm_m_s": {"300 K": [0.0092, 0.092, 0.91, 8.6], "600 K": [0.007, 0.07, 0.7, 6.8], "900 K": [0.0059, 0.059, 0.59, 5.8]}, "conductivity_over_relaxation_time_by_axis_1e18_per_ohm_m_s": {"a": {"300 K": [0.0061, 0.061, 0.6, 5.6], "600 K": [0.0046, 0.046, 0.46, 4.5], "900 K": [0.004, 0.04, 0.4, 3.9]}, "c": {"300 K": [0.015, 0.15, 1.5, 15], "600 K": [0.012, 0.12, 1.2, 11], "900 K": [0.0098, 0.098, 0.98, 9.6]}}, "fermi_level_below_the_valence_band_top_eV": {"300 K": [-0.18, -0.12, -0.06, 0.01], "600 K": [-0.41, -0.29, -0.17, -0.05], "900 K": [-0.67, -0.49, -0.31, -0.13]}, "conductivity_mass_in_electron_masses": {"300 K": [3.1, 3.1, 3.1, 3.3], "600 K": [4.0, 4.0, 4.1, 4.2], "900 K": [4.8, 4.8, 4.8, 4.8]}, "seebeck_mass_in_electron_masses": {"300 K": [11, 11, 11, 11], "600 K": [9.8, 9.8, 9.8, 9.7], "900 K": [8.6, 8.6, 8.6, 8.5]}, "highest_power_factor_over_relaxation_time_1e10_W_per_m_K2_s": {"300 K": 39, "600 K": 55, "900 K": 59}, "doping_at_that_power_factor_per_cm3": {"300 K": 1e+21, "600 K": 1e+21, "900 K": 1e+21}, "seebeck_coefficient_at_that_power_factor_microvolt_per_K": {"300 K": 213, "600 K": 284, "900 K": 318}, "gap_of_these_bands_eV": 3.19}, "structure": {"cell": {"a": 4.966, "c": 13.853}, "sites": [["Zn", "6c", 0, 0, 0.1326], ["Ge", "6c", 0, 0, 0.3437], ["O", "18f", 0.015, 0.3766, 0.9237]], "relaxed_in": "r²SCAN", "starting_structure": "a calculated one from the Materials Project"}, "ground_state": {"method": "r²SCAN", "program": "dft", "energy_above_hull_meV_per_atom": 16, "magnetic_order": "none"}, "notes_on_the_results": {"notes": ["The bands have a gap of 3.19 eV, against a gap of 3.19 eV without spin–orbit coupling.", "Within 0.3 eV of their top, the valence bands have maxima at a point near k = (0.31, −0.14, 0.26) (6 valleys) and at a point near k = (0, 0, 0.53) (2 valleys, 0.09 eV lower). Here k is in the reciprocal axes of the conventional cell. Valleys with a barrier of under 15 meV between them count as one.", "The highest power factor is sought among the dopings of 10¹⁷ to 10²¹ per cm³ that give the coefficient the carriers' own sign, and leave the Fermi level within 0.5 eV of the gap. At 300, 600 and 900 K it is still rising at one of those limits.", "The remaining notes are on the crystal's structure and ground state.", "Learned potentials relaxed some other structures of this formula and put them higher, and DFT didn't calculate them, so one may still be lower."]}, "run_times": {"this_property": ["r²SCAN+SOC single point with band energies, 3 runs (10 atoms, 98 k-points): from 13 s (bands at 60 k-points) to 61 s (bands at 301 k-points) on 16 vCPUs (AMD EPYC), summing to 88 s.", "BoltzTraP2, band interpolation and Boltzmann transport (10 atoms, 10 bands, 395 irreducible k-points): 14 s on 4 vCPUs (AMD EPYC).", "BoltzTraP2, band interpolation and search for valleys (10 atoms, 10 bands, 395 irreducible k-points): 8 s on 4 vCPUs (AMD EPYC).", "Together these used 25 vCPU-minutes."]}}